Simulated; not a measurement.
{"molecule": "MoBr2(CO)", "what": "How dibromo(carbonyl)molybdenum ionises, takes up an electron and breaks into ions, in the gas", "formula": "CBr2MoO", "ligands": {"CO": "carbonyl"}, "about": "Each species is calculated as one molecule in vacuum, in its lowest form found. Molecules are chosen to fill series, and some have never been made.", "series": ["The ions of MBr2(CO), in the gas", "The ions of MoBrₙ(CO), in the gas", "The ions of MoBr2(CO)ₙ, in the gas", "Ions by the loss of Br from MBr2(CO), in the gas", "Ions by the loss of Br from MoBr2(CO)ₙ, in the gas", "Ions by the loss of CO from MBr2(CO), in the gas", "Ions by the loss of CO from MoBrₙ(CO), in the gas", "Ions by the loss of CO from MoBr2(CO)ₙ, in the gas"], "method": {"program": "PySCF 2.15.1, with density fitting. Our own code converges most of its orbitals, by direct minimisation, moves the atoms, and does some of its sums in a faster order.", "structures": "Relaxed in ωB97X-D3(BJ) and def2-TZVP (def2-SVP on C and H past 12 atoms), with core potentials beyond Kr, and with diffuse s and p functions for an anion. Differences of its forces gave the harmonic vibrations. Hirshfeld's charges and spins rest on spherical, spin-restricted Hartree–Fock atoms in their ground configurations, with fractional fillings.", "search": "A neutral's shapes, conformers and spins were searched with the learned potential OrbMol-v2, and then with DFT. Each ion was relaxed in its likely spins, first in def2-SVP, from the neutral's structure, from forms that the potential proposed and, with up to 8 atoms, from stretched and bent ones. It's the lowest form that any start reached, even if its bonds changed. Other isomers weren't searched for, and may lie lower.", "energies": "Differences of single points on those structures, with all electrons and scalar relativity (X2C), in x2c-TZVPPall with diffuse s, p and d functions (on H, x2c-TZVPall with a diffuse s). Each electronic state is the lowest found in ωB97X-D3(BJ), and the other methods start from it. Open shells are unrestricted, and so is a singlet where that was found to lower it. The main method is ωB97M-V, whose VV10 term is added after convergence, and B2GP-PLYP is a double hybrid. Each species has the spin that is lowest in ωB97M-V, unless all three other functionals put another lower. PBE0, and r²SCAN more so, tend to spread a hole or an extra electron too widely, which makes such ions too stable. An anion counts only if it holds its electron, in ωB97M-V and at its own structure, since the energy of one that doesn't depends on the basis.", "CCSD(T)": "On BHandHLYP's determinant of the same state, in x2c-QZVPPall with diffuse s to f functions (on H, x2c-TZVPPall with diffuse s and p). The empty orbitals are cut to the natural ones with fillings over about 10⁻⁴, and MP2 adds the rest. The valence is correlated, with the outer core of groups 1 to 12 and the filled d shell of groups 13 and 14. It isn't extrapolated to a complete basis.", "shared_terms": "Every method's value includes the same spin–orbit shift, from two-component X2C with Boettger's screening, in a split-valence basis, with 30% exact and 70% non-collinear Slater exchange, whose spin part is scaled where a transition metal's spin would otherwise change. In tests that scaling itself lowered a state by up to 0.14 eV (2% of an ionisation energy), and which states had it isn't recorded. The shift can also miss much of a degenerate level's lowering, which matters most in small radicals of heavy metals. Adiabatic values and thresholds are for 0 K, with the same unscaled zero-point energies. Vertical ones have none. An affinity is positive where the anion lies below the neutral.", "neutrals_whose_search_was_refined_in_PBE0-D3(BJ)_in_dft": ["MoBr2", "CO"]}, "checks_against_measurements": ["On 24 measured vertical ionisation energies of transition metals' compounds (d⁰ and d¹⁰ halides and oxides, metallocenes and two carbonyls), ωB97M-V is off by a mean of 0.22 eV (2.3%), which passes the limit of 5% that was set beforehand, as do its trends. It had no case like this one, so this counts as unchecked.", "On 23 measured adiabatic ionisation energies of transition metals' compounds (small oxides, carbonyls, Cp compounds and three monofluorides), ωB97M-V is off by a mean of 0.22 eV (2.9%), which passes the limit of 5% that was set beforehand, as do its trends. It had no case like this one, so this counts as unchecked.", "On 36 measured adiabatic electron affinities of transition metals' compounds (mostly oxides and carbonyls, with only two halides), ωB97M-V is off by a mean of 0.20 eV (9.8%), which passes the limit of 12% that was set beforehand, as do its trends. It had no case like this one, so this counts as unchecked.", "On 14 measured vertical detachment energies (two thirds of them of metal halides' closed-shell anions), ωB97M-V is off by a mean of 0.13 eV (2.7%), but that is too few to judge. It gave no value for 1 more. Its mean signed error is -2.0%, and its largest is 0.22 eV. Its differences between related molecules are 17% off, and 5 of the 5 that are clearly not zero have the right sign. The other methods' mean errors are PBE0-D3(BJ) 11.1% on 14, r²SCAN-D4 15.0% on 14, B2GP-PLYP-D3(BJ) 5.4% on 14, CCSD(T) 1.2% on 14.", "On 16 measured thresholds of dissociative ionisation (of halomethanes, three hydrides and three carbonyls), ωB97M-V is off by a mean of 0.25 eV (2.1%), which passes the limit of 3% that was set beforehand, as do its trends. It had no case like this one, so this counts as unchecked.", "Vertical affinities and the other thresholds have no check of their own."], "check_of_the_search": "120 of these molecules, of up to 25 atoms, were drawn at random and calculated again from other starts, with twice the search. Of 63 main-group ones, 59 kept their ionisation energies and adiabatic affinity within 0.05 eV (about 0.5% of an ionisation energy), and in 1 a value changed by over 0.2 eV or only one search found the ion. Of 57 with a transition metal, 54 kept their ionisation energies and adiabatic affinity within 0.05 eV (about 0.5% of an ionisation energy), and in none a value changed by over 0.2 eV or only one search found the ion.", "check_in_a_second_code": "Psi4 1.11 repeated ωB97M-V's single points for 56 small molecules drawn at random, from its own first guess and with no search for the electronic state. Of 99 adiabatic ionisation energies and affinities, 88 agree within 0.02 eV (about 0.2% of an ionisation energy, or 1% of an affinity), and 9 differ by over 0.1 eV. In 8 of those Psi4's total energies are the higher, as they would be if it stopped in a higher state. The median difference is 0.3 meV. ", "doubts": ["Some of these results are doubtful; see the notes after them."], "ionisation": {"vertical_ionisation_energy": {"eV": {"ωB97M-V": 8.57, "PBE0-D3(BJ)": 8.45, "r²SCAN-D4": 8.29, "B2GP-PLYP-D3(BJ)": 8.32, "CCSD(T)": 8.38}, "agreement": "They agree on its sign, and span 0.28 eV (3% of ωB97M-V's).", "of_which_eV": {"spin–orbit": -0.04}}, "adiabatic_ionisation_energy": {"eV": {"ωB97M-V": 8.12, "PBE0-D3(BJ)": 8.07, "r²SCAN-D4": 7.99, "B2GP-PLYP-D3(BJ)": 7.94, "CCSD(T)": 8.07}, "agreement": "They agree on its sign, and span 0.18 eV (2% of ωB97M-V's).", "of_which_eV": {"zero-point": 0.02, "spin–orbit": -0.01}}, "the_ion's_relaxation_from_the_neutral's_structure_in_ωB97M-V_eV": -0.5, "the_orbital_that_is_emptied_in_ωB97M-V": {"percent_on": {"Mo 4d": 60, "Br 4p": 38}, "rms_radius_Å": 1.9, "without_that_electron_it_is_a": "quartet"}}, "attachment": {"vertical_electron_affinity": {"eV": {"ωB97M-V": 2.21, "PBE0-D3(BJ)": 2.21, "r²SCAN-D4": 2.22, "B2GP-PLYP-D3(BJ)": 2.15, "CCSD(T)": 2.29}, "agreement": "They agree on its sign, and span 0.14 eV (6% of ωB97M-V's).", "of_which_eV": {"spin–orbit": 0.0}}, "adiabatic_electron_affinity": {"eV": {"ωB97M-V": 2.48, "PBE0-D3(BJ)": 2.53, "r²SCAN-D4": 2.58, "B2GP-PLYP-D3(BJ)": 2.54, "CCSD(T)": 2.64}, "agreement": "They agree on its sign, and span 0.16 eV (6% of ωB97M-V's).", "of_which_eV": {"zero-point": 0.0, "spin–orbit": -0.01}}, "anion's_vertical_detachment_energy": {"eV": {"ωB97M-V": 2.8, "PBE0-D3(BJ)": 2.78, "r²SCAN-D4": 2.75, "B2GP-PLYP-D3(BJ)": 2.79, "CCSD(T)": 2.9}, "agreement": "They agree on its sign, and span 0.15 eV (5% of ωB97M-V's).", "of_which_eV": {"spin–orbit": -0.01}}, "the_ion's_relaxation_from_the_neutral's_structure_in_ωB97M-V_eV": -0.27, "the_extra_electron's_orbital_in_the_relaxed_anion_in_ωB97M-V": {"percent_on": {"Mo 4d": 64, "C 2p": 18, "O 2p": 16}, "rms_radius_Å": 1.6, "without_that_electron_it_is_a": "quintet"}}, "breaking": {"a_threshold_is": "The least energy that an electron has to bring, for two parts at rest in their lowest forms. An ion can appear later than that, since no barrier or rate of breaking is calculated, and attachment happens only at the molecule's resonances, which aren't calculated either. A negative threshold means that the step gives out energy. To break a bond into neutrals or an ion pair, an electron usually has to excite the molecule first, which can take several eV more than the energy given. Only the breaks that are listed were calculated, and another, such as one within a ligand or the loss of H2 or HX, may need less.", "breaks": [{"parts": [{"species": "MoBr(CO)", "name": "bromo(carbonyl)molybdenum", "spins": {"MoBr(CO)": "sextet", "MoBr(CO)⁺": "quintet", "MoBr(CO)⁻": "quintet"}, "in_ωB97M-V_eV": {"adiabatic ionisation energy": 7.89, "adiabatic electron affinity": 1.39}}, {"species": "Br", "name": "bromine atom", "spins": {"Br": "doublet", "Br⁺": "triplet", "Br⁻": "singlet"}, "in_ωB97M-V_eV": {"adiabatic ionisation energy": 11.71, "adiabatic electron affinity": 3.23}}], "thresholds": [{"bond dissociation energy at 0 K": "MoBr2(CO) → MoBr(CO) + Br", "eV": {"ωB97M-V": 2.95, "PBE0-D3(BJ)": 2.99, "r²SCAN-D4": 3.05, "B2GP-PLYP-D3(BJ)": 3.04, "CCSD(T)": 2.93}, "agreement": "They agree on its sign, and span 0.12 eV (4% of ωB97M-V's).", "of_which_eV": {"zero-point": -0.02, "spin–orbit": -0.14}}, {"dissociative ionisation": "e⁻ + MoBr2(CO) → MoBr(CO)⁺ + Br + 2 e⁻", "eV": {"ωB97M-V": 10.83, "PBE0-D3(BJ)": 10.99, "r²SCAN-D4": 11.13, "B2GP-PLYP-D3(BJ)": 10.94, "CCSD(T)": 10.92}, "agreement": "They agree on its sign, and span 0.30 eV (3% of ωB97M-V's).", "of_which_eV": {"zero-point": -0.02, "spin–orbit": -0.15}, "dissociation_energy_of_MoBr2(CO)⁺_into_these_in_ωB97M-V_eV": 2.71}, {"dissociative ionisation": "e⁻ + MoBr2(CO) → MoBr(CO) + Br⁺ + 2 e⁻", "eV": {"ωB97M-V": 14.66, "PBE0-D3(BJ)": 14.74, "r²SCAN-D4": 14.87, "B2GP-PLYP-D3(BJ)": 14.71, "CCSD(T)": 14.6}, "agreement": "They agree on its sign, and span 0.27 eV (2% of ωB97M-V's).", "of_which_eV": {"zero-point": -0.02, "spin–orbit": -0.19}, "dissociation_energy_of_MoBr2(CO)⁺_into_these_in_ωB97M-V_eV": 6.53}, {"dissociative attachment": "e⁻ + MoBr2(CO) → MoBr(CO)⁻ + Br", "eV": {"ωB97M-V": 1.56, "PBE0-D3(BJ)": 1.46, "r²SCAN-D4": 1.48, "B2GP-PLYP-D3(BJ)": 1.64, "CCSD(T)": 1.36}, "agreement": "They agree on its sign, and span 0.28 eV (18% of ωB97M-V's).", "of_which_eV": {"zero-point": -0.03, "spin–orbit": -0.14}, "dissociation_energy_of_MoBr2(CO)⁻_into_these_in_ωB97M-V_eV": 4.04}, {"dissociative attachment": "e⁻ + MoBr2(CO) → MoBr(CO) + Br⁻", "eV": {"ωB97M-V": -0.28, "PBE0-D3(BJ)": -0.27, "r²SCAN-D4": -0.27, "B2GP-PLYP-D3(BJ)": -0.2, "CCSD(T)": -0.33}, "agreement": "They agree on its sign, and span 0.13 eV (46% of ωB97M-V's).", "of_which_eV": {"zero-point": -0.02, "spin–orbit": 0.01}, "dissociation_energy_of_MoBr2(CO)⁻_into_these_in_ωB97M-V_eV": 2.2}, {"ion pair": "e⁻ + MoBr2(CO) → MoBr(CO)⁺ + Br⁻ + e⁻", "eV": {"ωB97M-V": 7.6, "PBE0-D3(BJ)": 7.73, "r²SCAN-D4": 7.8, "B2GP-PLYP-D3(BJ)": 7.7, "CCSD(T)": 7.66}, "agreement": "They agree on its sign, and span 0.20 eV (3% of ωB97M-V's).", "of_which_eV": {"zero-point": -0.02, "spin–orbit": 0.01}}]}, {"parts": [{"species": "MoBr2", "name": "molybdenum dibromide", "spins": {"MoBr2": "quintet", "MoBr2⁺": "quartet", "MoBr2⁻": "sextet"}, "in_ωB97M-V_eV": {"adiabatic ionisation energy": 8.54, "adiabatic electron affinity": 2.59}}, {"species": "CO", "name": "carbon monoxide", "spins": {"CO": "singlet", "CO⁺": "doublet"}, "in_ωB97M-V_eV": {"adiabatic ionisation energy": 14.21}, "notes": ["No form of CO⁻ was found that holds its electron and lies less than 1 eV above CO, in ωB97X-D3(BJ) and without zero-point energy."]}], "thresholds": [{"bond dissociation energy at 0 K": "MoBr2(CO) → MoBr2 + CO", "eV": {"ωB97M-V": 1.03, "PBE0-D3(BJ)": 1.25, "r²SCAN-D4": 1.33, "B2GP-PLYP-D3(BJ)": 1.12, "CCSD(T)": 1.03}, "agreement": "They agree on its sign, and span 0.30 eV (29% of ωB97M-V's).", "of_which_eV": {"zero-point": -0.06, "spin–orbit": 0.0}}, {"dissociative ionisation": "e⁻ + MoBr2(CO) → MoBr2⁺ + CO + 2 e⁻", "eV": {"ωB97M-V": 9.57, "PBE0-D3(BJ)": 9.68, "r²SCAN-D4": 9.64, "B2GP-PLYP-D3(BJ)": 9.44, "CCSD(T)": 9.45}, "agreement": "They agree on its sign, and span 0.24 eV (3% of ωB97M-V's).", "of_which_eV": {"zero-point": -0.06, "spin–orbit": -0.01}, "dissociation_energy_of_MoBr2(CO)⁺_into_these_in_ωB97M-V_eV": 1.45}, {"dissociative ionisation": "e⁻ + MoBr2(CO) → MoBr2 + CO⁺ + 2 e⁻", "eV": {"ωB97M-V": 15.24, "PBE0-D3(BJ)": 15.23, "r²SCAN-D4": 15.17, "B2GP-PLYP-D3(BJ)": 15.15, "CCSD(T)": 15.03}, "agreement": "They agree on its sign, and span 0.21 eV (1% of ωB97M-V's).", "of_which_eV": {"zero-point": -0.06, "spin–orbit": 0.0}, "dissociation_energy_of_MoBr2(CO)⁺_into_these_in_ωB97M-V_eV": 7.12}, {"dissociative attachment": "e⁻ + MoBr2(CO) → MoBr2⁻ + CO", "eV": {"ωB97M-V": -1.56, "PBE0-D3(BJ)": -1.34, "r²SCAN-D4": -1.2, "B2GP-PLYP-D3(BJ)": -1.44, "CCSD(T)": -1.65}, "agreement": "They agree on its sign, and span 0.45 eV (29% of ωB97M-V's).", "of_which_eV": {"zero-point": -0.07, "spin–orbit": 0.01}, "dissociation_energy_of_MoBr2(CO)⁻_into_these_in_ωB97M-V_eV": 0.92}, {"ion pair": "e⁻ + MoBr2(CO) → MoBr2⁻ + CO⁺ + e⁻", "eV": {"ωB97M-V": 12.65, "PBE0-D3(BJ)": 12.64, "r²SCAN-D4": 12.63, "B2GP-PLYP-D3(BJ)": 12.59, "CCSD(T)": 12.34}, "agreement": "They agree on its sign, and span 0.31 eV (2% of ωB97M-V's).", "of_which_eV": {"zero-point": -0.07, "spin–orbit": 0.01}}]}], "notes": ["In ωB97M-V the lowest dissociative ionisation here is e⁻ + MoBr2(CO) → MoBr2⁺ + CO + 2 e⁻, at 9.57 eV. It's the lowest in the other methods too.", "In ωB97M-V the lowest dissociative attachment here is e⁻ + MoBr2(CO) → MoBr2⁻ + CO, at -1.56 eV. It's the lowest in the other methods too."]}, "structures": [{"species": "MoBr2(CO)", "spin": "quintet", "⟨S²⟩_in_ωB97M-V": 6.02, "spins_relaxed": ["singlet", "triplet", "quintet"], "electronic_energies_of_other_low_spins_over_this_one_eV": {"triplet": {"ωB97M-V": 0.18, "PBE0-D3(BJ)": 0.15, "r²SCAN-D4": 0.05, "B2GP-PLYP-D3(BJ)": 0.0}, "singlet": {"ωB97M-V": 0.39, "PBE0-D3(BJ)": 0.36, "r²SCAN-D4": 0.27, "B2GP-PLYP-D3(BJ)": 0.2, "note": "This is a mixture of spins (⟨S²⟩ is 1.00 in ωB97M-V), so the pure singlet's gap may differ much."}}, "starts_relaxed": {"by the learned potential": 102, "by DFT": 15}, "in_ωB97X-D3(BJ)": {"parts": [{"part": "Mo", "count": 1, "Hirshfeld_charge_e": 0.47, "Hirshfeld_spin": 3.24}, {"part": "Br", "count": 2, "distances_Å": {"Mo–Br": 2.443}, "Hirshfeld_charge_e": -0.26, "Hirshfeld_spin": 0.18}, {"part": "CO", "count": 1, "distances_Å": {"Mo–C": 2.049}, "Hirshfeld_charge_e": 0.06, "Hirshfeld_spin": 0.4}], "angles_degrees": {"Br–Mo–Br": [147], "Br–Mo–C": [106, 107]}, "zero_point_energy_eV": 0.243, "harmonic_wavenumbers_cm⁻¹": "16 47 63 229 315 332 333 407 2170", "atoms_Å": "Mo 0.000 0.000 0.000; Br -1.018 1.046 1.959; Br 0.436 -2.076 -1.211; C 0.875 1.499 -1.090; O 1.359 2.326 -1.690"}}, {"species": "MoBr2(CO)⁺", "spin": "quartet", "⟨S²⟩_in_ωB97M-V": 3.77, "spins_relaxed": ["doublet", "quartet", "sextet"], "electronic_energies_of_other_low_spins_over_this_one_eV": {"doublet": {"ωB97M-V": 0.34, "PBE0-D3(BJ)": 0.31, "r²SCAN-D4": 0.25, "B2GP-PLYP-D3(BJ)": 0.3, "note": "This is a mixture of spins (⟨S²⟩ is 1.16 in ωB97M-V), so the pure doublet's gap may differ much."}}, "starts_relaxed": {"by the learned potential": 54, "by DFT": 17}, "in_ωB97X-D3(BJ)": {"parts": [{"part": "Mo", "count": 1, "Hirshfeld_charge_e": 0.73, "Hirshfeld_spin": 2.44}, {"part": "Br", "count": 2, "distances_Å": {"Mo–Br": 2.327}, "Hirshfeld_charge_e": 0.02, "Hirshfeld_spin": 0.19}, {"part": "CO", "count": 1, "distances_Å": {"Mo–C": 2.099}, "Hirshfeld_charge_e": 0.22, "Hirshfeld_spin": 0.18}], "angles_degrees": {"Br–Mo–Br": [119], "Br–Mo–C": [98]}, "zero_point_energy_eV": 0.26, "harmonic_wavenumbers_cm⁻¹": "55 57 62 309 329 347 364 377 2300", "atoms_Å": "Mo 0.000 0.000 0.000; Br -0.118 0.826 2.172; Br 1.185 -1.961 -0.409; C 1.421 1.354 -0.745; O 2.223 2.050 -1.093"}}, {"species": "MoBr2(CO)⁻", "spin": "quartet", "⟨S²⟩_in_ωB97M-V": 3.79, "spins_relaxed": ["doublet", "quartet", "sextet"], "electronic_energies_of_other_low_spins_over_this_one_eV": {"doublet": {"ωB97M-V": 0.23, "PBE0-D3(BJ)": 0.25, "r²SCAN-D4": 0.22, "B2GP-PLYP-D3(BJ)": 0.0, "note": "This is a mixture of spins (⟨S²⟩ is 0.91 in ωB97M-V), so the pure doublet's gap may differ much."}}, "starts_relaxed": {"by the learned potential": 54, "by DFT": 21}, "in_ωB97X-D3(BJ)": {"parts": [{"part": "Mo", "count": 1, "Hirshfeld_charge_e": 0.18, "Hirshfeld_spin": 2.58}, {"part": "Br", "count": 2, "distances_Å": {"Mo–Br": 2.514}, "Hirshfeld_charge_e": -0.41, "Hirshfeld_spin": 0.13}, {"part": "CO", "count": 1, "distances_Å": {"Mo–C": 1.906}, "Hirshfeld_charge_e": -0.35, "Hirshfeld_spin": 0.16}], "angles_degrees": {"Br–Mo–Br": [144], "Br–Mo–C": [108]}, "zero_point_energy_eV": 0.241, "harmonic_wavenumbers_cm⁻¹": "52 55 70 196 270 390 411 526 1910", "atoms_Å": "Mo 0.000 0.000 0.000; Br -1.117 1.047 1.995; Br 0.277 -2.151 -1.272; C 1.025 1.346 -0.878; O 1.655 2.174 -1.417"}}], "notes_on_the_results": {"doubts": ["In the reference determinant of B2GP-PLYP-D3(BJ), MoBr2(CO)⁻ at the neutral's structure is a mixture of spins (⟨S²⟩ is 4.08, against 3.75 for a pure quartet), which makes B2GP-PLYP-D3(BJ) less sure."]}, "run_times": ["search over shapes, conformers and spins, with the learned potential OrbMol-v2, 2 runs (4 to 5 atoms): 36 to 38 s each on 4 vCPUs (Intel Xeon).", "ωB97X-D3(BJ) relaxations of a neutral species, with its vibrations, and its single points in four functionals and with spin–orbit coupling, and its ions at that structure, its Hartree–Fock orbitals and its dipole in small fields, in PySCF (5 atoms): 2,109 s on 8 vCPUs (Intel Xeon).", "CCSD(T) in a quadruple-zeta basis, in PySCF, 6 runs (5 atoms): 1,005 to 3,633 s each on 16 vCPUs (AMD EPYC, Intel Xeon).", "search over the ions' shapes, conformers and spins, with the learned potential OrbMol-v2, 3 runs (3 to 5 atoms): 26 to 38 s each on 4 vCPUs (AMD EPYC, Intel Xeon).", "ωB97X-D3(BJ) relaxations of a cation, with its vibrations, and its single points in four functionals and with spin–orbit coupling, in PySCF (5 atoms): 2,231 s on 8 vCPUs (AMD EPYC).", "ωB97X-D3(BJ) relaxations of an anion, with its vibrations, and its single points in four functionals and with spin–orbit coupling, in PySCF (5 atoms): 2,363 s on 8 vCPUs (Intel Xeon).", "ωB97X-D3(BJ) relaxations of a neutral species, with its vibrations, and its single points in four functionals and with spin–orbit coupling, and its ions at that structure, its Hartree–Fock orbitals and its dipole in small fields, in PySCF, 4 runs (1 to 4 atoms): 18 to 1,312 s each on 4 vCPUs (AMD EPYC).", "CCSD(T) in a quadruple-zeta basis, in PySCF, 12 runs (3 to 4 atoms): 250 to 1,025 s each on 8 vCPUs (AMD EPYC, Intel Xeon).", "ωB97X-D3(BJ) relaxations of a cation, with its vibrations, and its single points in four functionals and with spin–orbit coupling, in PySCF, 4 runs (1 to 4 atoms): 17 to 960 s each on 4 vCPUs (AMD EPYC, Intel Xeon).", "ωB97X-D3(BJ) relaxations of an anion, with its vibrations, and its single points in four functionals and with spin–orbit coupling, in PySCF, 3 runs (1 to 4 atoms): 22 to 1,324 s each on 4 vCPUs (AMD EPYC).", "CCSD(T) in a quadruple-zeta basis, in PySCF, 5 runs (1 to 2 atoms): 7 to 16 s each on 4 vCPUs (AMD EPYC).", "ωB97X-D3(BJ) relaxations of an anion, in PySCF (2 atoms): 14 s on 4 vCPUs (AMD EPYC)."]}